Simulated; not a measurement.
{"formula": "ScCu2", "space_group": "I4/mmm", "property": "relaxed structure and ground state", "method": {"name": "r²SCAN", "program": "VASP 6.6.1", "in_general": "The crystal is relaxed with density functional theory in VASP, a plane-wave PAW code, using r²SCAN, a meta-GGA functional, with spin. DFT starts from a learned potential's guess (PET-MAD or PET-OMat) where that lies near the starting structure, and from the starting structure too where the guess goes far. A few collinear magnetic orders are tried wherever a moment survives, and the relaxation keeps the starting symmetry unless such an order lowers it. All this is at 0 K, for perfectly ordered crystals, without zero-point energy, spin–orbit coupling, a Hubbard U or long-range dispersion forces. VASP gives the energies, forces and stresses, and our own optimiser moves the atoms and the cell, with the stress corrected for the finite cutoff."}, "values": {"volume_Å3_per_atom": 14.83, "density_g_per_cm3": 6.42, "formation_energy_eV_per_atom": -0.244, "cohesive_energy_eV_per_atom": 4.18, "band_gap_eV": 0.0, "magnetic_order": "none"}, "structure": {"cell": {"a": 3.269, "c": 8.326}, "sites": [["Sc", "2a", 0, 0, 0], ["Cu", "4e", 0, 0, 0.3254]], "relaxed_in": "r²SCAN", "starting_structure": "a calculated one from the Materials Project", "before_relaxation": {"space_group": "I4/mmm", "cell": {"a": 3.276, "c": 8.326}, "sites": [["Sc", "2a", 0, 0, 0], ["Cu", "4e", 0, 0, 0.3262]]}}, "notes_on_the_results": {"notes": ["Relaxed ScCu₂: space group I4/mmm, 3 atoms in the primitive cell, 14.83 Å³ per atom, 6.42 g/cm³", "Neighbours: Sc has 10 Cu (2 at 2.71 and 8 at 2.73 Å) and 4 Sc at 3.27 Å. Cu has 5 Cu (4 at 2.63 and 1 at 2.91 Å) and 5 Sc (1 at 2.71 and 4 at 2.73 Å).", "Formation energy: −0.244 eV per atom, from hcp Sc (space group P6_3/mmc, ferromagnetic in r²SCAN, unlike the real metal; the moments lower it by about 40 meV per atom) and fcc Cu (space group Fm-3m).", "Cohesive energy: 4.18 eV per atom, from free atoms. The elements' own are Sc 4.02, Cu 3.89.", "Magnetism: no moments. No lower state came from starting with parallel spins.", "Band gap (r²SCAN): none, so it is a metal. The density of states at the Fermi level, averaged over about 0.1 eV, is 0.36 per eV per atom."]}, "run_times": {"this_calculation": ["VASP, r²SCAN single point, 3 runs (3 atoms, light settings): from 25 s (512 k-points) to 40 s (512 k-points, spin-polarised) on 4 vCPUs (AMD EPYC), summing to 97 s.", "The learned potential PET-OMat, finite-difference Hessian to precondition DFT's relaxation, 2 runs (3 atoms): 8 to 13 s each on 4 vCPUs.", "VASP, r²SCAN relaxation (3 atoms, 512 k-points, 2 steps): 62 s on 4 vCPUs (AMD EPYC).", "VASP, r²SCAN relaxation (3 atoms, 3,087 k-points, 2 steps): 1.8 min on 16 vCPUs (AMD EPYC).", "VASP, r²SCAN single point with band energies (3 atoms, 972 k-points, bands at 210 k-points): 79 s on 4 vCPUs (AMD EPYC).", "Together these used 46 vCPU-minutes."]}}